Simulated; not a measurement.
{"material": "amorphous SiO₂/largely crystalline HfO₂ with an oxide layer of 75% Dy and 25% Sr", "family": "dipole layers between amorphous silica and largely crystalline hafnia", "design": {"dopant": "Dy", "codopant": "Sr", "share": 25}, "added_cations_1e14_per_cm2": {"Dy": 5.44, "Sr": 1.81}, "method": "Learned potentials made this structure. NEP89 quenched the two films, and PET-MAD relaxed them, and then, with every mass set to 25 u, melted the middle of the stack at 5000 K, held it at 3200 K for 4.5 ps, cooled it to 1400 K in 9 ps and then to 100 K, and relaxed it. r²SCAN in our DFT code at 500 eV (PAW, Γ point, dipole correction) then relaxed it for up to 12 steps, towards 0.12 eV/Å. Atoms tagged 0 stayed where the potentials put them, and those tagged 2 moved as one body. The undoped stacks' and crystalline oxides' values were calculated beforehand in our DFT code, with the same PAW files. A threshold shift is the vacuum step of a blank, which is the same stack with a layer of HfO₂, less this stack's. The learned potential is poor for open 4f shells, so it melted Y in place of Dy, and only the DFT relaxation tells the two apart. There Dy is trivalent, with its 4f electrons held in the core, so their levels are left out of the gap.", "check_against_measurements": "This method missed its check: for six elements, differences between mean shifts were 0.32 V off, where 0.25 was allowed and predicting no change gives 0.44. That supports a large change's direction, and not its size. The other quantities are unchecked. Measured with Dy alone, in other stacks: about −0.25 V from a 1 nm cap, of which an unknown share reached the interface (Van Elshocht et al., Journal of Vacuum Science and Technology B 27, 209, 2009). Measured with Sr alone, in other stacks: the most negative of five caps of unknown dose (Kirsch et al., Applied Physics Letters, 2008), whose shifts were 0.25 to 0.6 V in size (Sivasubramani et al., VLSI Symposium 2007).", "limits": "There is no silicon channel, gate metal or fixed charge, and the layer was put at the interface by hand. The potentials have no explicit long-range electrostatics. PET-MAD's energies favour large dipoles more than r²SCAN's do, so it probably exaggerates differences between layers. The slab's free faces can set its gap. The melt's height is fixed by an assumed volume for each oxide, which the added thickness mostly repeats.", "note": "This is one small glass. Its step scatters from glass to glass by 0.6 to 1.2 V, depending on the layer, so only the mean of many is a prediction. A state's shares are as our DFT code divides it among the atoms, and another division would give other shares.", "caution": "Some of these results are doubtful; see the notes after them.", "zero_of_the_shifts": "The blank only adds HfO₂ to HfO₂, which should shift nothing, yet its vacuum step lies 0.26 ± 0.05 V from that of the stack with no layer, for an unknown cause. So the zero of these shifts is unsure by about that much, and those from the blank were mostly more negative than the measured ones.", "threshold_shift_of_all_cells_V": {"mean": -0.654, "standard_error": 0.077, "cells": 128, "mean_from_the_stack_with_no_layer": -0.39}, "r2SCAN": {"vacuum_step_hafnia_less_silica_eV": -1.247, "slab_gap_eV": 4.215, "highest_filled_state_shares": {"Si": 0.0, "O": 0.95, "Hf": 0.05, "Dy": 0.0, "Sr": 0.0}, "lowest_empty_state_shares": {"Si": 0.02, "O": 0.4, "Hf": 0.38, "Dy": 0.19, "Sr": 0.0}, "threshold_shift_V": -0.28, "largest_force_left_eV_per_angstrom": 0.659, "dopants": {"Dy": {"effective_coordination_number": 4.66, "oxygen_bond_angstrom": 2.221, "share_of_its_oxygens_on_Si": 0.61, "share_of_its_oxygens_on_Hf": 0.39}, "Sr": {"effective_coordination_number": 5.66, "oxygen_bond_angstrom": 2.532, "share_of_its_oxygens_on_Si": 0.5, "share_of_its_oxygens_on_Hf": 0.42}}, "Si_O_Si_bridges": 41, "oxygens_on_one_Si": 14, "O_O_bonds": 0}, "structure_from_the_learned_potentials": {"cell_angstrom": [10.5, 10.5, 30.0], "elements": "Si Si O O Si O Si O Si Si O O O O O O Si O O Si O O Si O O O O O Si O O O O Si O O Si Si O O Si O Si Si O O Si Si O O O O O O Si O O O O O O O Si O O Si O Si Si O O Si O O O Hf Hf O Hf Hf O Hf Hf O O O O O O Hf O O O O O O O O O Hf Hf O O O Hf Hf O O O Hf O O O O Hf O Hf O O Hf Hf O Hf Hf Hf Hf O O O O O Hf O Hf O O O O O Hf O O O Hf O Dy Sr O Dy O Dy Dy O O Dy Dy O Sr O O O O O", "tags": "1010111100011110001000011011000000011001111000111010100111000110000100011122122211121221221112212221211211121222212111221211212111222211212111221111111111111111111", "positions_angstrom": [[2.084, 3.657, 13.49], [3.743, 7.962, 6.535], [0.682, 10.244, 9.695], [6.683, 7.696, 8.43], [10.018, 9.156, 12.892], [1.225, 7.749, 9.926], [8.392, 9.811, 15.465], [2.725, 5.632, 9.63], [7.82, 4.75, 7.588], [2.595, 2.684, 7.864], [5.491, 1.182, 6.701], [6.323, 8.202, 12.824], [5.295, 3.097, 12.886], [7.078, 0.332, 15.349], [5.759, 9.832, 10.753], [7.615, 5.301, 9.106], [2.109, 6.927, 8.844], [10.08, 1.79, 8.7], [6.27, 6.576, 10.896], [6.416, 6.373, 9.314], [4.412, 10.348, 8.663], [3.906, 3.559, 8.183], [4.159, 0.345, 7.127], [8.883, 2.33, 12.854], [8.741, 9.104, 14.003], [9.396, 4.462, 7.424], [5.686, 0.156, 13.241], [4.335, 1.492, 10.919], [6.806, 7.455, 6.818], [1.114, 6.364, 7.712], [6.284, 1.548, 9.197], [2.072, 2.208, 9.3], [2.573, 7.153, 5.682], [4.028, 4.717, 9.304], [5.128, 5.672, 8.651], [1.791, 5.197, 13.858], [10.443, 8.776, 9.822], [6.64, 1.864, 7.632], [7.368, 5.939, 6.562], [3.08, 3.308, 14.812], [3.013, 1.858, 15.57], [6.632, 3.006, 15.298], [10.354, 1.784, 12.659], [9.496, 8.738, 6.89], [3.752, 9.564, 6.235], [1.523, 3.654, 7.191], [5.384, 9.406, 12.267], [0.727, 1.382, 9.745], [4.696, 4.09, 10.599], [0.493, 5.216, 5.495], [7.08, 5.757, 13.476], [6.892, 3.44, 7.355], [1.848, 2.137, 16.706], [9.544, 8.254, 8.451], [1.056, 6.641, 6.12], [9.662, 8.775, 11.28], [10.483, 0.204, 12.926], [0.386, 2.015, 11.16], [3.296, 7.754, 8.099], [2.926, 1.389, 6.973], [8.011, 1.134, 7.235], [0.849, 2.636, 13.653], [4.309, 2.949, 11.652], [10.473, 7.84, 5.937], [5.292, 7.533, 6.202], [9.605, 1.288, 7.206], [10.063, 10.273, 6.825], [5.185, 0.572, 9.885], [0.107, 3.94, 6.487], [7.954, 8.522, 6.348], [10.096, 2.412, 6.098], [6.084, 6.606, 12.516], [5.344, 9.194, 17.055], [8.131, 8.885, 16.766], [1.877, 3.94, 22.688], [8.596, 0.439, 24.07], [6.84, 9.038, 18.596], [4.595, 7.444, 22.495], [3.35, 0.441, 24.08], [6.011, 2.19, 22.97], [7.001, 5.556, 16.709], [1.676, 6.082, 19.199], [3.727, 7.994, 17.453], [9.847, 3.943, 22.484], [0.243, 7.467, 18.763], [9.846, 0.442, 22.488], [4.646, 2.194, 24.446], [2.682, 9.74, 17.554], [4.596, 0.444, 22.492], [0.763, 5.691, 22.97], [0.276, 5.762, 20.808], [8.67, 9.608, 19.725], [0.713, 2.226, 20.874], [9.845, 7.442, 22.485], [1.876, 7.443, 22.69], [10.224, 6.511, 15.786], [9.894, 2.193, 24.444], [7.454, 9.192, 24.494], [7.453, 5.687, 24.499], [6.854, 5.57, 18.645], [6.011, 9.191, 22.972], [4.323, 1.588, 16.539], [9.69, 0.226, 15.805], [2.203, 2.191, 24.505], [4.418, 3.731, 20.353], [9.582, 7.776, 20.284], [0.658, 4.32, 18.606], [2.204, 9.192, 24.504], [7.894, 7.231, 19.248], [3.348, 7.441, 24.082], [7.125, 0.441, 22.678], [4.596, 3.948, 22.494], [1.876, 0.441, 22.692], [5.804, 5.602, 20.743], [0.763, 2.19, 22.973], [5.834, 2.347, 20.915], [6.39, 1.651, 16.691], [5.808, 8.843, 20.418], [9.895, 9.187, 24.444], [8.6, 7.437, 24.071], [10.094, 0.457, 20.397], [7.452, 2.188, 24.493], [4.59, 7.239, 20.426], [10.074, 3.844, 20.309], [0.762, 9.19, 22.973], [2.448, 1.053, 18.321], [7.126, 3.941, 22.68], [0.691, 8.218, 13.423], [6.531, 0.633, 18.568], [0.504, 0.818, 18.598], [7.122, 7.439, 22.686], [3.348, 3.941, 24.081], [9.894, 5.688, 24.441], [8.599, 3.938, 24.069], [3.341, 2.276, 19.542], [0.487, 9.2, 20.885], [4.645, 5.692, 24.456], [3.387, 7.914, 15.397], [2.202, 5.692, 24.501], [7.177, 2.395, 19.481], [5.702, 3.765, 18.704], [2.511, 6.222, 17.34], [4.647, 9.193, 24.45], [6.008, 5.688, 22.977], [8.021, 2.406, 17.568], [6.946, 1.899, 13.463], [5.162, 4.828, 14.875], [3.875, 9.005, 12.704], [10.018, 2.053, 16.841], [3.218, 5.375, 20.303], [4.509, 9.782, 14.957], [1.094, 5.015, 16.097], [2.801, 3.325, 12.114], [2.844, 0.591, 14.664], [2.654, 7.319, 13.346], [8.494, 5.41, 15.191], [8.25, 4.338, 19.54], [0.399, 8.626, 16.596], [8.813, 2.031, 20.44], [5.332, 7.042, 18.471], [4.565, 6.209, 12.953], [9.864, 3.818, 15.727], [2.968, 7.804, 19.409]]}, "structure_after_r2SCAN": {"cell_angstrom": [10.5, 10.5, 30.0], "elements": "Si Si O O Si O Si O Si Si O O O O O O Si O O Si O O Si O O O O O Si O O O O Si O O Si Si O O Si O Si Si O O Si Si O O O O O O Si O O O O O O O Si O O Si O Si Si O O Si O O O Hf Hf O Hf Hf O Hf Hf O O O O O O Hf O O O O O O O O O Hf Hf O O O Hf Hf O O O Hf O O O O Hf O Hf O O Hf Hf O Hf Hf Hf Hf O O O O O Hf O Hf O O O O O Hf O O O Hf O Dy Sr O Dy O Dy Dy O O Dy Dy O Sr O O O O O", "tags": "1010111100011110001000011011000000011001111000111010100111000110000100011122122211121221221112212221211211121222212111221211212111222211212111221111111111111111111", "positions_angstrom": [[2.318, 3.298, 13.648], [3.743, 7.962, 6.535], [0.728, 10.23, 9.595], [6.683, 7.696, 8.43], [10.242, 8.836, 12.718], [1.244, 7.764, 9.899], [8.524, 9.365, 15.271], [2.728, 5.633, 9.631], [7.82, 4.75, 7.588], [2.595, 2.684, 7.864], [5.491, 1.182, 6.701], [6.309, 8.151, 12.877], [5.644, 3.041, 12.721], [7.107, -0.285, 15.15], [5.81, 9.681, 10.613], [7.615, 5.301, 9.106], [2.109, 6.927, 8.844], [10.08, 1.79, 8.7], [6.313, 6.557, 10.923], [6.416, 6.373, 9.314], [4.412, 10.348, 8.663], [3.906, 3.559, 8.183], [4.159, 0.345, 7.127], [9.089, 1.656, 13.28], [8.984, 8.721, 13.822], [9.396, 4.462, 7.424], [5.558, 0.026, 13.018], [4.414, 1.412, 10.907], [6.806, 7.455, 6.818], [1.114, 6.364, 7.712], [6.284, 1.548, 9.197], [2.072, 2.208, 9.3], [2.573, 7.153, 5.682], [4.028, 4.717, 9.304], [5.128, 5.672, 8.651], [2.021, 4.84, 14.002], [10.476, 8.778, 9.755], [6.64, 1.864, 7.632], [7.368, 5.939, 6.562], [3.388, 2.904, 14.866], [3.227, 1.494, 15.682], [6.204, 2.204, 15.384], [10.58, 1.371, 12.797], [9.496, 8.738, 6.89], [3.752, 9.564, 6.235], [1.523, 3.654, 7.191], [5.334, 9.233, 12.085], [0.733, 1.356, 9.748], [4.662, 4.07, 10.6], [0.493, 5.216, 5.495], [7.316, 5.816, 13.535], [6.892, 3.44, 7.355], [1.828, 1.748, 16.556], [9.544, 8.254, 8.451], [1.056, 6.641, 6.12], [9.644, 8.786, 11.156], [10.939, -0.199, 12.948], [0.376, 1.796, 11.254], [3.296, 7.754, 8.099], [2.926, 1.389, 6.973], [8.011, 1.134, 7.235], [1.06, 2.275, 13.792], [4.488, 2.866, 11.643], [10.473, 7.84, 5.937], [5.292, 7.533, 6.202], [9.605, 1.288, 7.206], [10.063, 10.273, 6.825], [5.239, 0.509, 9.865], [0.107, 3.94, 6.487], [7.954, 8.522, 6.348], [10.096, 2.412, 6.098], [6.21, 6.516, 12.568], [5.503, 9.116, 17.026], [8.296, 8.212, 16.409], [2.084, 3.563, 22.629], [8.804, 0.062, 24.011], [6.987, 8.63, 18.742], [4.802, 7.068, 22.436], [3.557, 0.064, 24.021], [6.218, 1.814, 22.911], [7.177, 5.347, 16.641], [1.956, 5.713, 19.198], [3.876, 7.788, 17.456], [10.054, 3.566, 22.425], [0.458, 7.022, 18.761], [10.053, 0.065, 22.429], [4.853, 1.817, 24.387], [2.765, 9.46, 17.751], [4.803, 0.068, 22.433], [0.97, 5.314, 22.911], [0.488, 5.369, 20.776], [8.898, 9.18, 19.549], [0.891, 1.831, 20.787], [10.052, 7.065, 22.426], [2.083, 7.066, 22.631], [10.767, 6.695, 15.703], [10.101, 1.817, 24.385], [7.661, 8.815, 24.435], [7.66, 5.31, 24.44], [7.063, 5.229, 18.576], [6.218, 8.814, 22.913], [4.236, 1.325, 17.013], [9.66, -0.094, 15.76], [2.41, 1.814, 24.446], [4.641, 3.367, 20.318], [9.822, 7.361, 20.275], [0.912, 3.985, 18.565], [2.411, 8.815, 24.446], [8.122, 6.832, 19.258], [3.555, 7.064, 24.023], [7.332, 0.064, 22.619], [4.803, 3.572, 22.435], [2.083, 0.064, 22.633], [6.057, 5.269, 20.68], [0.97, 1.814, 22.914], [6.079, 2.014, 20.833], [6.311, 0.802, 16.748], [6.065, 8.485, 20.513], [10.102, 8.81, 24.385], [8.806, 7.061, 24.012], [10.221, 0.116, 20.293], [7.659, 1.812, 24.434], [4.786, 6.849, 20.407], [10.286, 3.464, 20.219], [0.969, 8.813, 22.914], [2.509, 0.861, 18.308], [7.333, 3.564, 22.621], [0.786, 7.673, 12.954], [6.726, 0.182, 18.717], [0.492, 0.552, 18.448], [7.329, 7.062, 22.627], [3.555, 3.564, 24.022], [10.102, 5.312, 24.382], [8.806, 3.562, 24.01], [3.43, 2.017, 19.589], [0.643, 8.861, 20.814], [4.852, 5.315, 24.397], [3.59, 7.605, 15.41], [2.41, 5.315, 24.442], [7.368, 2.077, 19.322], [5.885, 3.493, 18.677], [2.842, 5.894, 17.395], [4.854, 8.817, 24.392], [6.216, 5.312, 22.918], [7.992, 1.824, 17.343], [6.967, 1.542, 13.498], [5.499, 4.474, 14.905], [3.881, 8.664, 12.494], [9.976, 1.964, 16.435], [3.478, 5.066, 20.346], [4.864, 9.251, 14.752], [1.234, 4.945, 16.129], [2.989, 3.064, 12.235], [3.288, 0.185, 14.814], [2.756, 6.973, 13.378], [8.744, 6.006, 15.29], [8.519, 3.946, 19.277], [0.42, 8.708, 17.045], [8.953, 1.698, 20.378], [5.605, 6.909, 18.442], [4.758, 5.986, 13.056], [9.815, 4.035, 15.762], [3.179, 7.465, 19.43]]}, "notes_on_the_results": {"known_limit": "Where our DFT code holds a lanthanide's 4f shell in the core, it uses pslibrary's PAW files with an added f projector. That projector was set by agreement with VASP, so a repeat in VASP isn't wholly independent. "}, "run_times": ["melt and quench of 2 cells with the learned potential PET-MAD, 64 runs (163 atoms): 3,008 to 5,317 s each on 4 vCPUs (AMD EPYC, Intel Xeon).", "r²SCAN relaxation in our DFT code, 128 runs (163 atoms): 132 to 800 s each on 16 vCPUs (AMD EPYC, Intel Xeon).", "HSE06 single point in our DFT code, 4 runs (163 atoms): 485 to 1,202 s each on 16 vCPUs (AMD EPYC, Intel Xeon)."]}